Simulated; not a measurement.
{"formula": "Sr3P3N7", "space_group": "P2/c", "property": "Seebeck coefficient against doping and temperature", "of": {"carriers": "holes"}, "method": {"name": "Boltzmann equation at a constant relaxation time, on r²SCAN's bands with spin–orbit coupling", "program": "The DFT code and BoltzTraP2 26.3.1", "known_error": "In our only tests with gaps over 1 eV in r²SCAN, on three oxides and TiCoSb, whose gaps reach 2.2 eV, it fell short of all 14 measured coefficients, typically by a third."}, "notes": ["BoltzTraP2 interpolated the bands from 214 k-points that symmetry leaves distinct, and misses further points near the edges by about 3 meV.", "Each mass is that of one parabolic band with as many holes and the same conductivity or Seebeck coefficient.", "While one sign of carrier conducts, the coefficient depends on how the relaxation time changes with energy, and not on its length. The second set of values has scattering in proportion to the density of states, which in doped crystals missed measurements by more, nearly always falling short, and sometimes had the wrong sign.", "The highest power factor is sought among the dopings of 10¹⁷ to 10²¹ per cm³ that give the coefficient the carriers' own sign, and leave the Fermi level within 0.5 eV of the gap.", "Doping only moves the Fermi level in the static crystal's bands, which is crude at 10²¹ per cm³. Phonon drag and polarons are left out, and whether the crystal can be so doped or so heated isn't calculated.", "The remaining notes are on the crystal's structure and ground state.", "The gap in r²SCAN is typically 20 to 30% too narrow, by our tests."], "caution": "Some of these results are doubtful; see the notes after them.", "values": {"net_doping_per_cm3": [1e+18, 1e+19, 1e+20, 1e+21], "seebeck_coefficient_microvolt_per_K": {"300 K": [655, 457, 262, 83], "600 K": [723, 524, 326, 133], "900 K": [756, 558, 359, 162]}, "seebeck_coefficient_with_scattering_by_density_of_states_microvolt_per_K": {"300 K": [607, 410, 224, 67], "600 K": [692, 494, 297, 107], "900 K": [728, 529, 331, 135]}, "seebeck_coefficient_by_axis_microvolt_per_K": {"best conducting": {"300 K": [655, 457, 261, 80], "600 K": [720, 521, 323, 130], "900 K": [754, 556, 358, 162]}, "second": {"300 K": [658, 460, 266, 88], "600 K": [729, 530, 332, 137], "900 K": [758, 560, 361, 160]}, "third": {"300 K": [624, 426, 232, 67], "600 K": [703, 505, 308, 126], "900 K": [764, 566, 369, 188]}}, "conductivity_over_relaxation_time_1e18_per_ohm_m_s": {"300 K": [0.017, 0.17, 1.6, 15], "600 K": [0.015, 0.15, 1.5, 13], "900 K": [0.013, 0.13, 1.3, 11]}, "conductivity_over_relaxation_time_by_axis_1e18_per_ohm_m_s": {"best conducting": {"300 K": [0.03, 0.3, 2.9, 26], "600 K": [0.026, 0.26, 2.5, 23], "900 K": [0.022, 0.22, 2.2, 20]}, "second": {"300 K": [0.019, 0.19, 1.8, 18], "600 K": [0.017, 0.17, 1.7, 16], "900 K": [0.015, 0.15, 1.5, 14]}, "third": {"300 K": [0.0017, 0.017, 0.16, 1.1], "600 K": [0.0012, 0.012, 0.12, 0.95], "900 K": [0.001, 0.01, 0.098, 0.87]}}, "fermi_level_below_the_valence_band_top_eV": {"300 K": [-0.13, -0.07, -0.01, 0.09], "600 K": [-0.32, -0.2, -0.08, 0.07], "900 K": [-0.53, -0.35, -0.17, 0.04]}, "conductivity_mass_in_electron_masses": {"300 K": [1.7, 1.7, 1.7, 1.9], "600 K": [1.9, 1.9, 1.9, 2.1], "900 K": [2.2, 2.2, 2.2, 2.5]}, "seebeck_mass_in_electron_masses": {"300 K": [3.5, 3.5, 3.5, 2.9], "600 K": [3.0, 3.0, 2.9, 2.6], "900 K": [2.5, 2.5, 2.5, 2.3]}, "highest_power_factor_over_relaxation_time_1e10_W_per_m_K2_s": {"300 K": 14, "600 K": 25, "900 K": 31}, "doping_at_that_power_factor_per_cm3": {"300 K": 3e+20, "600 K": 6e+20, "900 K": 8e+20}, "seebeck_coefficient_at_that_power_factor_microvolt_per_K": {"300 K": 163, "600 K": 177, "900 K": 185}, "gap_of_these_bands_eV": 3.73}, "structure": {"cell": {"a": 6.897, "b": 7.439, "c": 7.09, "beta": 104.86}, "sites": [["Sr", "2e", 0, 0.0387, 0.25], ["Sr", "4g", 0.2371, 0.3964, 0.9497], ["P", "2f", 0.5, 0.1313, 0.25], ["P", "4g", 0.3257, 0.2068, 0.5754], ["N", "2f", 0.5, 0.7004, 0.25], ["N", "4g", 0.1094, 0.283, 0.5694], ["N", "4g", 0.3267, 0.014, 0.0996], ["N", "4g", 0.3826, 0.2669, 0.3667]], "relaxed_in": "r²SCAN", "starting_structure": "a calculated one from the Open Quantum Materials Database"}, "ground_state": {"method": "r²SCAN", "program": "dft", "energy_above_hull_meV_per_atom": 0, "magnetic_order": "none"}, "notes_on_the_results": {"notes": ["The bands have a gap of 3.73 eV, against a gap of 3.73 eV without spin–orbit coupling.", "Within 0.3 eV of their top, the valence bands have maxima at a point near k = (0.07, 0.5, −0.45) (2 valleys) and at the zone-boundary point k = (0, 0, 0.5) (one valley, 0.03 eV lower). Here k is in the reciprocal axes of the conventional cell. Valleys with a barrier of under 15 meV between them count as one.", "The values without an axis are for grains of all orientations side by side. In so low a symmetry the axes are the conductivity's principal ones, which are found anew at each doping and temperature. It can conduct under 5% as well along the third as it does at best, so the coefficient there is of little use."]}, "run_times": {"this_property": ["r²SCAN+SOC single point with band energies, 3 runs (26 atoms, 30 k-points): from 34 s (bands at 40 k-points) to 1.7 min (bands at 178 k-points) on 16 vCPUs (AMD EPYC), summing to 2.8 min.", "BoltzTraP2, band interpolation and Boltzmann transport (26 atoms, 13 bands, 214 irreducible k-points): 5 s on 4 vCPUs (AMD EPYC).", "BoltzTraP2, band interpolation and search for valleys (26 atoms, 13 bands, 214 irreducible k-points): 3 s on 4 vCPUs (AMD EPYC).", "Together these used 46 vCPU-minutes."]}}